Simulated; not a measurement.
{"formula": "MgCdTe2", "space_group": "Cm", "property": "point defect", "of": {"defect": "Al on Mg's site", "site": ["Mg", "2a", 0, 0, 0]}, "method": {"name": "HSE06 supercell at one k-point, with the atoms held where r²SCAN+rVV10 left them after a search in PBEsol, and corrected for its size", "program": "VASP 6.6.1, with our DFT code for the band gap and the permittivities, and pydefect 0.10.1 for the correction", "known_error": "Twenty donors' levels were 0.13 eV from measured ones on average, but the eight deeper than 0.1 eV were 0.3 off and the worst 1.2."}, "notes": ["Charges from +1 to −1 were calculated, in a supercell of 48 atoms whose images lie 12.1 Å apart. There, at one mean-value k-point, away from Γ, VASP relaxed 14 defect structures with PBEsol, and then, with r²SCAN+rVV10, the best at each charge that the defect held. A relaxation stops, often at its first step in the second functional, once it is predicted to gain under 4 meV more in the first or 8 meV in the second, and that gain is counted. One that runs out of steps may have up to 50 meV left. The size correction (after Kumagai and Oba) uses a static permittivity of 8.6 to 8.7 by axis. Of two sites it is on the one that is lowest at a charge of +1, by 0.01 eV in PBEsol. Its other charges were started only there, and on another site its levels may differ.", "Only the nearest neighbours are listed, so longer bonds may be left out.", "A shallow level's depth isn't the hybrid's own, since the model takes its mass and permittivity from the study in r²SCAN.", "The remaining notes are on the crystal's structure and ground state.", "The gap in r²SCAN+rVV10 is typically 20 to 30% too narrow, by our tests.", "With spin–orbit coupling a gap in r²SCAN+rVV10 is usually too narrow, so it needn't be nearer the real one than the gap without."], "structure": {"cell": {"a": 15.197, "b": 4.586, "c": 7.92, "beta": 100.07}, "sites": [["Mg", "2a", 0, 0, 0], ["Mg", "2a", 0.2507, 0, 0.7508], ["Cd", "2a", 0.5011, 0, 0.5003], ["Cd", "2a", 0.7504, 0, 0.2471], ["Te", "2a", 0.065, 0, 0.6922], ["Te", "2a", 0.3123, 0, 0.4398], ["Te", "2a", 0.5613, 0, 0.1826], ["Te", "2a", 0.814, 0, 0.9322]], "relaxed_in": "r²SCAN+rVV10", "starting_structure": "a calculated one from the Alexandria database"}, "values": {"host_band_gap_eV": 2.39, "stable_charges": [1, 0], "transition_levels": [{"charges": "+1/0", "above_valence_band_eV": 2.36, "below_conduction_band_eV": 0.03, "kind": "shallow donor"}]}, "ground_state": {"method": "r²SCAN+rVV10", "program": "our DFT code", "energy_above_hull_meV_per_atom": 2, "magnetic_order": "none"}, "notes_on_the_results": {"notes": ["VASP then ran HSE06 on three of the defect's structures and on the perfect cell, with the atoms held. Those are the states that were stable in r²SCAN or might become so, and the hybrid hasn't tested any other charge. The valence-band top is the perfect cell's highest level, moved by r²SCAN's step from its k-point to the true top, and the gap of 2.4 eV is HSE06's by our DFT code. These values leave out spin–orbit coupling, which narrows the ground state's gap by 0.25 eV.", "As the Fermi level rises through the gap, the defect's charge goes from +1 to 0. (+1/0) is shallow: no deeper state of its electron was found, and a hydrogen-like model with a calculated band mass of 0.17 free-electron masses binds it by roughly 0.03 eV. No negative state was found to be stable in the gap (though the crossing (+1/−1) lies only 0.06 eV inside the conduction band).", "Counting from the valence-band top, the study from r²SCAN+rVV10's energies, in the same gap, has (+1/0) shallow, about 0.03 eV from the conduction-band bottom by a hydrogen-like model.", "At a charge of +1, it has 4 Te at 2.66 Å, where Mg had 4 Te at 2.78 Å."]}, "run_times": {"this_property": ["Our DFT code, r²SCAN single point, 2 runs (8 atoms): 9 s (36 k-points) and 25 s (128 k-points) on 4 vCPUs.", "Our DFT code, r²SCAN single point with band energies (8 atoms, 36 k-points, bands at 100 k-points): 13 s on 16 vCPUs (AMD EPYC).", "Our DFT code, r²SCAN single point with band energies, 4 runs (8 atoms): from 8 s (36 k-points, bands at 10 k-points) to 24 s (80 k-points, bands at 4 k-points) on 4 vCPUs (AMD EPYC), summing to 51 s.", "Our DFT code, HSE06 single point with band energies (8 atoms, 36 k-points, bands at 1 k-point): 64 s on 16 vCPUs (AMD EPYC).", "Our DFT code, r²SCAN DFPT Γ-point phonons, permittivity and Born charges with their ground state (8 atoms, 72 k-points, further k-points of its own for the field's response): 1.8 min on 16 vCPUs (AMD EPYC).", "pydefect, finite-size charge corrections, 18 runs: 2 to 3 s each on 4 vCPUs (AMD EPYC), summing to 45 s.", "Its runs, timed or not, include those on the perfect crystal, and the semilocal search for the defect's structures."]}}